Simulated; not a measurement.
{"formula": "Sc3GaCN", "space_group": "P-3m1", "property": "relaxed structure and formation energy", "method": {"name": "r²SCAN", "program": "dft", "known_error": "On alloys and other crystals with few anions or none in our tests, it missed measured formation enthalpies by 0.05 eV per atom and volumes by 1.5% on average. Its competing phases and elements may have used any of our builds. Put on one zero, their energies agreed within 0.13 meV per atom in nine of ten, but about one magnetic run in fifty ended in another state."}, "notes": ["A learned potential took the relaxation's first steps, and DFT finished it. No distortion of lower symmetry was looked for, except any that an order of spins or orbitals brings, so the crystal may be unstable against one.", "The hull is built from a list of measured and predicted phases of these elements, in the same method. Most of those were relaxed by a learned potential and then loosely by DFT, which in a few left the potential's cell as it was.", "In our tests the cohesive energies of 22 transition metals missed by 0.4 eV per atom on average, and a compound carries its elements' errors in proportion.", "The states at the Fermi level are averaged over about 0.1 eV.", "A label such as Sc1 counts that element's sites, in the structure's order.", "Our list of phases has no other structure of this formula, so none was compared."], "caution": "Some of these results are doubtful; see the notes after them.", "values": {"formation_energy_eV_per_atom": -1.074, "energy_above_hull_meV_per_atom": 115, "cohesive_energy_eV_per_atom": 5.63, "band_gap_eV": 0.0, "states_at_fermi_level_per_eV_per_atom": 0.44, "unenhanced_sommerfeld_coefficient_mJ_per_K2_per_mol_of_atoms": 1.03, "density_g_per_cm3": 4.24, "volume_Å3_per_atom": 15.05, "magnetic_order": "ferromagnetic", "kind_of_order_is_decided_in_this_method": false, "net_moment_μB_per_formula_unit": 0.25, "dimensions_of_bonding": 3, "is_polar": false, "nearest_neighbours_Å": {"Sc–C": 2.21, "Sc–N": 2.22, "Sc–Ga": 2.98}, "neighbours": {"Sc1": "6 N at 2.29 Å and 12 Sc (6 at 3.13 and 6 at 3.24 Å) [ScN₆ octahedron]", "Sc2": "6 C at 2.36 Å and 12 Sc (6 at 3.21 and 6 at 3.24 Å) [ScC₆ octahedron, angles 87 to 93°]", "Sc3": "3 N at 2.22 Å, 3 Ga at 2.98 Å and 9 Sc (3 at 3.13 and 6 at 3.24 Å)", "Sc4": "3 C at 2.21 Å, 3 Ga at 3.11 Å and 9 Sc (3 at 3.21 and 6 at 3.24 Å)", "Ga": "6 Sc (3 at 2.98 and 3 at 3.11 Å) and 6 Ga at 3.24 Å [anticuboctahedron]", "C": "6 Sc (3 at 2.21 and 3 at 2.36 Å) [CSc₆ octahedron, angles 87 to 95°]", "N": "6 Sc (3 at 2.22 and 3 at 2.29 Å) [NSc₆ octahedron, angles 88 to 94°]"}, "lowest_mixture_of_other_formulas": [{"formula": "Sc3GaC", "space_group": "Pm-3m", "share_of_atoms": 0.357, "formation_energy_eV_per_atom": -0.786, "structure_is_from": "the Materials Project"}, {"formula": "ScN", "space_group": "Fm-3m", "share_of_atoms": 0.333, "formation_energy_eV_per_atom": -2.18, "structure_is_from": "the Materials Project"}, {"formula": "Sc3C4", "space_group": "P4/mnc", "share_of_atoms": 0.167, "formation_energy_eV_per_atom": -0.554, "structure_is_from": "the Materials Project"}, {"formula": "ScGa2", "space_group": "Imma", "share_of_atoms": 0.143, "formation_energy_eV_per_atom": -0.624, "structure_is_from": "the Materials Project"}], "energy_above_that_mixture_meV_per_atom": 115}, "structure": {"cell": {"a": 3.244, "c": 19.821}, "sites": [["Sc", "1a", 0, 0, 0], ["Sc", "1b", 0, 0, 0.5], ["Sc", "2d", "1/3", "2/3", 0.1265], ["Sc", "2d", "1/3", "2/3", 0.3684], ["Ga", "2c", 0, 0, 0.2434], ["C", "2d", "1/3", "2/3", 0.5727], ["N", "2d", "1/3", "2/3", 0.9334]], "relaxed_in": "r²SCAN", "before_relaxation": {"source": "a calculated one from the Open Quantum Materials Database", "space_group": "P-3m1", "cell": {"a": 3.242, "c": 19.854}, "sites": [["Sc", "1a", 0, 0, 0], ["Sc", "1b", 0, 0, 0.5], ["Sc", "2d", "1/3", "2/3", 0.1264], ["Sc", "2d", "1/3", "2/3", 0.3683], ["Ga", "2c", 0, 0, 0.2442], ["C", "2d", "1/3", "2/3", 0.5722], ["N", "2d", "1/3", "2/3", 0.9327]]}}, "notes_on_the_results": {"notes": ["Through its 0 to 6 C and 0 to 6 N, each Sc shares edges with 3 to 12 Sc, and corners with 6 to 9 Sc (Sc–N/C–Sc 94 to 177°). That count leaves out Ga.", "The formation energy is relative to hcp Sc (ferromagnetic in r²SCAN, unlike the real metal; the moments lower that metal by about 40 meV per Sc atom), α-Ga, graphite and N₂ molecules.", "The magnetic order is undecided, since the lowest states are too close to rank with confidence. DFT often gives a metal weak moments that the real one lacks, so this one's may not be real."]}, "run_times": {"relaxation_and_ground_state": ["The learned potential PET-MAD, first guess at the structure, which DFT may not use (12 atoms): 13 s on 4 vCPUs (AMD EPYC).", "r²SCAN single point, 8 runs (12 atoms): from 8 s (225 k-points, light settings) to 47 s (225 k-points, spin-polarised, light settings) on 4 vCPUs (Intel Xeon), summing to 3.2 min.", "r²SCAN single point, 7 runs (spin-polarised): from 20 s (24 atoms, 121 k-points, light settings) to 68 s (24 atoms, 144 k-points, light settings) on 16 vCPUs (Intel Xeon), summing to 4.1 min.", "r²SCAN relaxation, 4 runs (12 atoms): from 12 s (288 k-points, spin-polarised, 6 steps) to 24 s (450 k-points, spin-polarised, 5 steps) on 16 vCPUs, summing to 64 s.", "r²SCAN single point with band energies (12 atoms, 450 k-points, bands at 172 k-points, spin-polarised): 49 s on 16 vCPUs (Intel Xeon).", "Together these used 1.8 vCPU-hours."]}}